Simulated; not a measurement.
{"formula": "Ca2Au3GaGe4", "space_group": "P-4m2", "property": "plasma frequency and Fermi velocity", "method": {"name": "r²SCAN", "program": "The DFT code and BoltzTraP2 26.3.1", "known_error": "In our tests on 28 metals, its plasma frequencies missed the measured ones by 13% in the median and were mostly too high, most of all in the magnets Fe and FeSn, at 1.7 and 2.6 times the measured."}, "notes": ["BoltzTraP2 interpolated the bands from 252 irreducible k-points. The sums over the Fermi surface are at 300 K, without spin–orbit coupling. The plasma frequency is Drude's, unscreened. All electrons are taken to have one mean free path λ, which isn't calculated. Correlations that make electrons heavier are left out."], "values": {"plasma_frequency_eV": 4.27, "rms_fermi_velocity_1e5_m_per_s": 7.92, "resistivity_times_mean_free_path_1e-16_ohm_m2": 22.9, "lowest_plasma_frequency_eV": 2.52, "highest_plasma_frequency_eV": 4.91, "resistivity_times_mean_free_path_along_best_axis_1e-16_ohm_m2": 18.1, "resistivity_times_mean_free_path_along_worst_axis_1e-16_ohm_m2": 48.8}, "structure": {"cell": {"a": 4.244, "c": 11.27}, "sites": [["Ca", "2g", 0, 0.5, 0.2471], ["Au", "1a", 0, 0, 0], ["Au", "2g", 0, 0.5, 0.6428], ["Ga", "1b", 0.5, 0.5, 0], ["Ge", "1c", 0.5, 0.5, 0.5], ["Ge", "1d", 0, 0, 0.5], ["Ge", "2g", 0, 0.5, 0.8626]], "relaxed_in": "r²SCAN", "starting_structure": "a calculated one from the Alexandria database"}, "ground_state": {"method": "r²SCAN", "program": "dft", "energy_above_hull_meV_per_atom": 76, "magnetic_order": "none"}, "notes_on_the_results": {"notes": ["The plasma frequency is 4.91 eV in the ab plane and 2.52 along c, with a root mean square of 4.27. On their own k-mesh, these sums have 0.23 states per eV and atom at the Fermi level.", "The resistivity times λ is 18.1 × 10⁻¹⁶ Ω m² in the ab plane and 48.8 along c, with a harmonic mean of 22.9."]}, "run_times": {"this_property": ["r²SCAN single point with band energies (10 atoms, 256 k-points, bands at 50 k-points): 38 s on 4 vCPUs (Intel Xeon).", "r²SCAN single point with band energies, 4 runs (10 atoms, 256 k-points): from 14 s (bands at 105 k-points) to 51 s (bands at 320 k-points) on 16 vCPUs, summing to 1.8 min.", "BoltzTraP2, band interpolation and Boltzmann transport, 3 runs (10 atoms, 4 bands): from 4 s (50 irreducible k-points) to 4 s (252 irreducible k-points) on 4 vCPUs (AMD EPYC), summing to 12 s.", "Together these used 32 vCPU-minutes."]}}